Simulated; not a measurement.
{"material": "amorphous Sb₃₃Ge₃₁Se₃₆", "family": "infrared chalcogenide glasses", "design": {"base": "Ge", "second": "Se", "second_percent": 36, "third": "Sb", "third_percent": 33, "fourth": null, "fourth_percent": 0}, "nominal_atomic_percent": {"Ge": 31.0, "Sb": 33.0, "Se": 36.0}, "method": "One cell of this glass, which learned potentials quenched from the melt and DFT then relaxed. One cell's values scatter about the glass's. The melts were cooled under a load, which was chosen to bring six trial glasses near their measured densities. So fast a quench leaves more disorder than a real glass has, and the composition may really crystallise or unmix. VASP then calculated the cells in r²SCAN+rVV10 at one k-point, without spin. A cell counts as relaxed if no force is over 0.15 eV/Å. A learned potential proposes how the ions follow a strain or a field, and directions in which it slides are pinned. That can leave one cell's modulus a fifth too high. The moduli are Voigt's averages, an upper bound. Neighbours are counted within 0.4 Å of the sum of their covalent radii but not across four-membered rings, and their means are over the atoms. The mean bond length averages each kind of bond's median. The formation energy is from the elements' crystals and molecules, whose runs had their own cutoff and k-meshes, with no correction. The electrons' responses are plain r²SCAN's. The spectrum is of independent electrons on a finer mesh, with the empty bands raised by HSE06's shift. Tauc's line is fitted where α is 100,000 to 400,000 per cm. The index is at 1550 nm, from that spectrum alone. The index leaves out the defects' absorption, below the Tauc gap or under 0.25 eV in r²SCAN. A nearly gapless cell's index can be a fifth from the others'.", "check_against_measurements": {"summary": "Against measurements on chalcogenide films and glasses, this method's mean error, and its root-mean-square error in a change, were: density 3% low and 4% (32 cases, and 1 with no value); Young's modulus 14% low and 20% (32 cases); index 7% high and 11% (18 cases); dielectric constant κ 4% high and 24% (8 cases, and 2 with no value); Tauc gap 22% low and 29% (27 cases). Over amorphous materials of all sorts, they were 1% high and 2% for 50 bond lengths, and 1% high and 13% for 53 coordination numbers. Between like materials the Tauc gap did no better than predicting no change. There were too few cases to judge dielectric constant κ. No formation energy or thermal conductivity was compared.", "properties": {"density": {"bar": "met", "least_change_taken_as_resolved": "10%"}, "Young's modulus": {"bar": "missed, with an error in a change of 20%, against a bar of 13% and 44% for predicting no change", "least_change_taken_as_resolved": "22%"}, "refractive index": {"bar": "missed, with an error in a change of 11%, against a bar of 3.5% and 22% for predicting no change", "least_change_taken_as_resolved": "13%"}, "mean bond length": {"bar": "missed, with an error in a change of 2.7% among films, against a bar of 2% and 22% for predicting no change", "least_change_taken_as_resolved": "4%"}, "mean coordination number": {"bar": "missed, with an error in a change of 13% (15% among films), against a bar of 10% and 69% for predicting no change", "least_change_taken_as_resolved": "17%"}}, "failed": {"Tauc gap, between like materials": "an error in a change of 29%, against a bar of 9% and 24% for predicting no change"}}, "atoms_in_the_cell": {"Ge": 30, "Sb": 32, "Se": 35}, "density_g_per_cm3": 5.248, "youngs_modulus_gpa": 30.723, "mean_coordination": 3.01, "mean_bond_length_angstrom": 2.613, "formation_energy_ev_per_atom": -0.027, "bulk_modulus_gpa": 23.537, "shear_modulus_gpa": 11.978, "failures": [], "structure_from_the_learned_potential": {"cubic_cell_side_angstrom": 14.001, "positions_angstrom": {"Ge": [[2.286, 6.986, 10.658], [4.672, 11.299, 12.597], [12.791, 12.396, 9.657], [11.373, 13.049, 7.418], [0.613, 13.708, 5.65], [2.538, 8.627, 5.603], [8.268, 9.74, 1.003], [3.477, 2.196, 5.636], [1.655, 8.766, 12.306], [5.17, 13.633, 11.977], [6.477, 10.31, 5.844], [0.942, 10.519, 5.365], [7.438, 13.401, 1.134], [9.398, 5.883, 11.275], [9.536, 3.035, 8.235], [11.384, 1.436, 11.224], [3.986, 1.376, 13.216], [4.009, 5.491, 0.106], [8.645, 3.688, 10.498], [5.491, 13.514, 8.047], [12.272, 0.021, 13.095], [9.931, 5.481, 5.369], [10.901, 8.475, 2.377], [1.673, 4.806, 13.414], [2.272, 8.887, 0.69], [9.324, 7.906, 5.609], [3.278, 6.94, 1.944], [11.116, 1.188, 8.732], [2.628, 6.175, 5.586], [5.824, 6.168, 10.955]], "Sb": [[12.824, 13.274, 3.637], [3.751, 11.071, 1.098], [2.637, 10.837, 10.993], [1.765, 1.429, 11.679], [13.236, 3.29, 6.091], [3.067, 2.873, 8.128], [13.157, 9.868, 12.799], [9.389, 5.662, 13.947], [1.181, 4.993, 7.486], [7.168, 10.376, 12.322], [3.043, 0.947, 1.664], [10.682, 11.861, 12.995], [5.295, 5.783, 5.443], [8.374, 0.432, 4.217], [7.492, 2.365, 6.677], [10.423, 9.14, 9.801], [2.8, 9.483, 8.191], [1.309, 12.587, 1.252], [8.6, 11.518, 4.638], [11.901, 4.189, 13.605], [5.678, 3.377, 13.851], [0.576, 12.702, 12.394], [13.011, 7.121, 3.504], [4.476, 3.68, 3.638], [7.822, 13.14, 12.463], [0.974, 2.339, 0.254], [5.997, 3.533, 10.92], [11.133, 9.446, 6.89], [4.378, 9.853, 4.118], [5.556, 4.24, 7.857], [12.295, 1.69, 1.196], [1.922, 5.085, 3.283]], "Se": [[13.007, 7.469, 6.038], [11.096, 0.422, 5.321], [9.626, 0.021, 1.91], [4.77, 0.116, 5.816], [5.579, 11.108, 7.959], [8.149, 4.176, 4.641], [6.191, 0.842, 2.518], [13.721, 6.097, 13.935], [12.551, 3.572, 11.212], [10.404, 12.435, 10.45], [11.418, 5.046, 3.511], [10.979, 4.791, 7.448], [8.697, 7.972, 3.259], [10.518, 10.783, 1.857], [0.924, 7.668, 8.823], [10.741, 7.84, 0.044], [1.258, 1.857, 4.602], [3.959, 13.91, 9.851], [11.419, 6.802, 10.448], [5.019, 7.282, 12.885], [1.135, 11.385, 7.62], [13.409, 1.919, 8.281], [4.299, 6.887, 9.27], [9.321, 2.208, 12.246], [12.915, 9.954, 9.957], [7.278, 8.229, 6.801], [5.328, 7.76, 2.838], [0.142, 9.602, 1.46], [1.884, 4.635, 11.022], [9.354, 11.677, 7.322], [12.679, 10.812, 4.525], [7.495, 0.458, 8.755], [6.908, 11.335, 2.29], [7.781, 7.331, 10.306], [2.186, 12.266, 4.282]]}}, "structure_relaxed_by_dft": {"cubic_cell_side_angstrom": 14.089, "positions_angstrom": {"Ge": [[2.252, 7.102, 10.745], [4.84, 11.278, 12.769], [12.841, 12.471, 9.7], [11.409, 13.084, 7.515], [0.782, 13.766, 5.782], [2.664, 8.719, 5.729], [8.208, 9.788, 1.064], [3.504, 2.216, 5.602], [1.611, 8.848, 12.385], [5.302, 13.619, 12.085], [6.521, 10.439, 5.858], [0.937, 10.527, 5.507], [7.58, 13.635, 1.157], [9.425, 5.885, 11.277], [9.554, 3.029, 8.23], [11.436, 1.445, 11.204], [4.088, 1.309, 13.318], [4.052, 5.601, 0.143], [8.653, 3.692, 10.489], [5.511, 13.64, 8.094], [12.442, 0.091, 13.061], [9.89, 5.496, 5.404], [10.802, 8.48, 2.486], [1.648, 4.981, 13.58], [2.185, 8.918, 0.692], [9.314, 7.909, 5.791], [3.285, 7.057, 1.972], [11.174, 1.193, 8.719], [2.72, 6.25, 5.737], [5.86, 6.257, 11.048]], "Sb": [[13.021, 13.282, 3.81], [3.694, 11.106, 1.111], [2.809, 10.853, 11.177], [1.903, 1.507, 11.72], [13.426, 3.28, 6.017], [3.089, 2.911, 8.095], [12.992, 9.354, 12.815], [9.357, 5.486, 13.982], [1.163, 5.004, 7.531], [7.404, 10.506, 12.506], [3.107, 0.855, 1.682], [10.992, 11.905, 13.069], [5.392, 5.806, 5.424], [8.505, 0.513, 4.257], [7.45, 2.354, 6.681], [10.406, 9.212, 9.878], [2.865, 9.676, 8.352], [1.311, 12.683, 1.065], [8.641, 11.637, 4.623], [11.919, 4.132, 13.563], [5.644, 3.461, 13.945], [0.696, 12.995, 12.302], [12.989, 7.122, 3.517], [4.497, 3.753, 3.596], [7.991, 13.281, 12.545], [1.142, 2.418, 0.25], [5.977, 3.603, 10.993], [11.149, 9.47, 7.02], [4.392, 9.992, 4.135], [5.604, 4.301, 7.869], [12.536, 1.758, 1.095], [1.941, 5.226, 3.391]], "Se": [[13.084, 7.4, 6.035], [11.226, 0.32, 5.42], [9.787, 0.069, 1.961], [4.712, 0.094, 5.857], [5.613, 11.23, 7.983], [8.183, 4.1, 4.616], [6.352, 0.99, 2.642], [13.62, 6.074, 14.062], [12.689, 3.535, 11.189], [10.473, 12.482, 10.531], [11.32, 5.094, 3.486], [11.023, 4.764, 7.417], [8.617, 8.165, 3.491], [10.529, 10.751, 1.778], [1.009, 7.846, 8.865], [10.438, 7.777, 0.146], [1.279, 1.829, 4.569], [4.04, 13.887, 9.966], [11.44, 6.859, 10.493], [5.281, 7.318, 13.094], [1.135, 11.516, 7.735], [13.468, 1.953, 8.258], [4.296, 7.051, 9.435], [9.407, 2.246, 12.272], [12.929, 9.997, 9.977], [7.23, 8.36, 6.917], [5.363, 7.94, 2.763], [14.07, 9.651, 1.261], [1.859, 4.767, 11.184], [9.416, 11.646, 7.37], [12.783, 10.808, 4.552], [7.576, 0.379, 8.727], [6.971, 11.562, 2.29], [7.825, 7.358, 10.297], [2.194, 12.233, 4.357]]}}, "run_times": ["melt and quench on a learned NEP in LAMMPS, and an anneal on PET-MAD-S 1.6, 6 runs (97 to 103 atoms): 792 to 976 s each on 4 vCPUs (AMD EPYC, Intel Xeon).", "r²SCAN+rVV10 relaxation in VASP, 6 runs (97 to 103 atoms): 463 to 901 s each on 16 vCPUs (AMD EPYC, Intel Xeon).", "r²SCAN response to a field in VASP, with no result, 3 runs: 62 to 9,658 s each on 16 vCPUs (AMD EPYC).", "r²SCAN+rVV10 elastic constants in VASP, 6 runs (97 to 103 atoms): 694 to 1,310 s each on 16 vCPUs (AMD EPYC).", "HSE06 levels in VASP, 4 runs (97 to 103 atoms): 150 to 316 s each on 16 vCPUs (AMD EPYC, Intel Xeon).", "r²SCAN optical spectrum in VASP, 4 runs (97 to 103 atoms): 367 to 705 s each on 16 vCPUs (AMD EPYC, Intel Xeon).", "r²SCAN response to a field in VASP (103 atoms): 2,092 s on 16 vCPUs (Intel Xeon).", "r²SCAN+rVV10 force constants in VASP (103 atoms): 703 s on 16 vCPUs (AMD EPYC)."]}